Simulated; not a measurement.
{"formula": "C13H19F2NO5", "space_group": "P-1", "property": "band gap", "method": {"name": "HSE06, without phonons or spin–orbit coupling, but for the values that name the coupling", "program": "dft", "known_error": "In our tests on crystals of molecules or rare-gas atoms, HSE06's gap was 2 to 4.6 eV narrower than our G₀W₀'s and 3.8 narrower than one measured band gap, though 0.3 above one edge of absorption."}, "notes": ["Coordinates of k are in the reciprocal axes of the conventional cell."], "values": {"band_gap_eV": 4.24, "gap_type": "indirect, but nearly direct", "valence_top_at": "zone-boundary point k = (0.5, 0, 0)", "conduction_bottom_at": "Γ", "least_direct_gap_eV": 4.27, "least_direct_gap_at": "Γ", "band_gap_with_spin_orbit_eV": 4.24}, "structure": {"cell": {"a": 5.677, "b": 9.784, "c": 12.951, "alpha": 91.79, "beta": 94.58, "gamma": 94.93}, "sites": [["C", "2i", 0.0101, 0.2388, 0.263], ["C", "2i", 0.0681, 0.7599, 0.6266], ["C", "2i", 0.1463, 0.2375, 0.4523], ["C", "2i", 0.201, 0.207, 0.99], ["C", "2i", 0.2044, 0.6377, 0.6002], ["C", "2i", 0.2099, 0.0983, 0.9057], ["C", "2i", 0.2425, 0.8869, 0.6147], ["C", "2i", 0.2312, 0.6769, 0.2694], ["C", "2i", 0.3444, 0.823, 0.287], ["C", "2i", 0.4071, 0.5761, 0.2465], ["C", "2i", 0.4539, 0.8897, 0.1933], ["C", "2i", 0.4463, 0.5424, 0.1401], ["C", "2i", 0.4703, 0.4807, 0.6735], ["H", "2i", 0.0921, 0.2383, 0.5311], ["H", "2i", 0.0344, 0.0642, 0.8695], ["H", "2i", 0.1408, 0.7757, 0.7957], ["H", "2i", 0.0842, 0.1662, 0.0467], ["H", "2i", 0.1179, 0.3329, 0.2476], ["H", "2i", 0.1169, 0.1526, 0.2522], ["H", "2i", 0.1303, 0.2992, 0.9593], ["H", "2i", 0.0892, 0.6759, 0.2074], ["H", "2i", 0.1565, 0.9793, 0.632], ["H", "2i", 0.153, 0.6532, 0.3419], ["H", "2i", 0.2338, 0.1442, 0.4392], ["H", "2i", 0.2743, 0.3262, 0.4459], ["H", "2i", 0.2783, 0.6006, 0.7576], ["H", "2i", 0.2969, 0.8911, 0.5358], ["H", "2i", 0.2989, 0.0111, 0.9344], ["H", "2i", 0.3491, 0.5706, -0.0021], ["H", "2i", 0.3755, 0.2339, 0.0303], ["H", "2i", 0.4015, 0.8854, 0.6681], ["H", "2i", 0.5033, 0.4549, 0.5942], ["O", "2i", 0.2351, 0.6023, 0.5116], ["O", "2i", 0.3084, 0.5988, 0.0699], ["O", "2i", 0.3548, 0.9718, 0.1418], ["O", "2i", 0.3384, 0.1558, 0.8207], ["O", "2i", 0.4015, 0.5351, 0.8845], ["N", "2i", 0.3094, 0.574, 0.6839], ["F", "2i", 0.1761, 0.9048, 0.3164], ["F", "2i", 0.4857, 0.1728, 0.632]], "relaxed_in": "r²SCAN+rVV10", "starting_structure": "a measured one from the Crystallography Open Database"}, "ground_state": {"method": "r²SCAN+rVV10", "program": "dft", "energy_above_hull_meV_per_atom": 190, "band_gap_eV": 3.37, "magnetic_order": "none"}, "notes_on_the_results": {"notes": ["Spin–orbit coupling doesn't change the gap in r²SCAN on this structure, and so is taken not to change HSE06's.", "The remaining notes are on the crystal's structure and ground state.", "Its volume ends 7% smaller than in the measured structure from which it began. The calculation leaves out thermal and zero-point expansion."]}, "run_times": {"this_property": ["HSE06 single point with band energies (80 atoms, 8 k-points, bands at 4 k-points): 72 s on 32 vCPUs (Intel Xeon).", "r²SCAN single point, 2 runs (80 atoms): 11 s (16 k-points) and 23 s (60 k-points) on 16 vCPUs (AMD EPYC).", "r²SCAN single point with band energies, 2 runs (80 atoms, 16 k-points): 21 s (bands at 30 k-points) and 26 s (bands at 81 k-points) on 16 vCPUs (AMD EPYC).", "r²SCAN+SOC single point with band energies (80 atoms, 16 k-points, with a search for the band edges over many further k-points): 34 s on 16 vCPUs (AMD EPYC).", "Together these used 69 vCPU-minutes.", "Of these, the runs added for a study of the band edges with spin–orbit coupling (methods run: r²SCAN, r²SCAN+SOC) used 31 vCPU-minutes.", "A calculation may also rest on runs that weren't added for it."]}}